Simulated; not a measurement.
{"material": "amorphous Ge₃₉Se₆₁", "family": "infrared chalcogenide glasses", "design": {"base": "Se", "second": "Ge", "second_percent": 39, "third": null, "third_percent": 0, "fourth": null, "fourth_percent": 0}, "nominal_atomic_percent": {"Ge": 39.0, "Se": 61.0}, "method": "One cell of this glass, which learned potentials quenched from the melt and DFT then relaxed. One cell's values scatter about the glass's. The melts were cooled under a load, which was chosen to bring six trial glasses near their measured densities. So fast a quench leaves more disorder than a real glass has, and the composition may really crystallise or unmix. VASP then calculated the cells in r²SCAN+rVV10 at one k-point, without spin. A cell counts as relaxed if no force is over 0.15 eV/Å. A learned potential proposes how the ions follow a strain or a field, and directions in which it slides are pinned. That can leave one cell's modulus a fifth too high. The moduli are Voigt's averages, an upper bound. Neighbours are counted within 0.4 Å of the sum of their covalent radii but not across four-membered rings, and their means are over the atoms. The mean bond length averages each kind of bond's median. The formation energy is from the elements' crystals and molecules, whose runs had their own cutoff and k-meshes, with no correction. The electrons' responses are plain r²SCAN's. The spectrum is of independent electrons on a finer mesh, with the empty bands raised by HSE06's shift. Tauc's line is fitted where α is 100,000 to 400,000 per cm. The index is at 1550 nm, from that spectrum alone. The index leaves out the defects' absorption, below the Tauc gap or under 0.25 eV in r²SCAN. A nearly gapless cell's index can be a fifth from the others'.", "check_against_measurements": {"summary": "Against measurements on chalcogenide films and glasses, this method's mean error, and its root-mean-square error in a change, were: density 3% low and 4% (32 cases, and 1 with no value); Young's modulus 14% low and 20% (32 cases); index 7% high and 11% (18 cases); dielectric constant κ 4% high and 24% (8 cases, and 2 with no value); Tauc gap 22% low and 29% (27 cases). Over amorphous materials of all sorts, they were 1% high and 2% for 50 bond lengths, and 1% high and 13% for 53 coordination numbers. Between like materials the Tauc gap did no better than predicting no change. There were too few cases to judge dielectric constant κ. No formation energy or thermal conductivity was compared.", "properties": {"density": {"bar": "met", "least_change_taken_as_resolved": "10%"}, "Young's modulus": {"bar": "missed, with an error in a change of 20%, against a bar of 13% and 44% for predicting no change", "least_change_taken_as_resolved": "22%"}, "refractive index": {"bar": "missed, with an error in a change of 11%, against a bar of 3.5% and 22% for predicting no change", "least_change_taken_as_resolved": "13%"}, "mean bond length": {"bar": "missed, with an error in a change of 2.7% among films, against a bar of 2% and 22% for predicting no change", "least_change_taken_as_resolved": "4%"}, "mean coordination number": {"bar": "missed, with an error in a change of 13% (15% among films), against a bar of 10% and 69% for predicting no change", "least_change_taken_as_resolved": "17%"}}, "failed": {"Tauc gap, between like materials": "an error in a change of 29%, against a bar of 9% and 24% for predicting no change"}}, "atoms_in_the_cell": {"Ge": 39, "Se": 61}, "density_g_per_cm3": 4.495, "youngs_modulus_gpa": 25.379, "mean_coordination": 2.76, "mean_bond_length_angstrom": 2.403, "formation_energy_ev_per_atom": -0.188, "static_dielectric_constant": 11.771, "refractive_index": 2.803, "tauc_gap_ev": 1.328, "bulk_modulus_gpa": 18.977, "shear_modulus_gpa": 9.936, "electronic_dielectric_constant": 7.545, "hse06_gap_between_levels_at_gamma_ev": 1.026, "failures": [], "structure_from_the_learned_potential": {"cubic_cell_side_angstrom": 14.048, "positions_angstrom": {"Ge": [[8.92, 0.165, 6.363], [0.988, 3.765, 6.418], [4.128, 3.555, 0.057], [13.797, 11.981, 4.572], [5.15, 5.494, 8.221], [5.765, 11.351, 11.564], [11.949, 2.706, 0.21], [5.333, 0.526, 5.921], [5.643, 8.193, 6.321], [9.277, 8.764, 3.153], [12.454, 9.621, 7.077], [5.978, 8.223, 10.126], [5.902, 9.283, 3.051], [0.756, 3.456, 12.9], [6.228, 0.82, 13.329], [4.888, 0.133, 10.046], [10.429, 5.509, 9.923], [1.772, 10.778, 7.213], [13.341, 13.104, 9.906], [4.466, 3.297, 7.222], [10.655, 5.555, 2.234], [7.631, 3.878, 0.824], [13.955, 5.974, 1.293], [13.36, 3.449, 9.548], [3.52, 11.942, 4.231], [9.618, 9.132, 9.155], [3.318, 11.436, 11.596], [1.394, 8.677, 13.044], [11.942, 3.377, 5.737], [12.531, 10.845, 13.038], [0.409, 3.951, 2.808], [11.388, 12.69, 1.959], [3.495, 8.212, 9.936], [7.779, 0.085, 3.063], [3.872, 6.996, 1.169], [9.841, 2.761, 8.886], [9.985, 12.119, 9.091], [6.91, 6.25, 3.589], [9.8, 13.327, 12.579]], "Se": [[3.586, 0.281, 4.341], [12.796, 5.709, 9.735], [10.657, 12.763, 6.793], [11.663, 0.077, 0.077], [13.52, 5.435, 13.05], [8.235, 1.092, 8.483], [4.145, 7.791, 3.587], [11.06, 13.969, 10.488], [0.563, 12.748, 6.701], [3.871, 0.818, 7.934], [9.488, 6.334, 4.133], [0.004, 12.42, 12.132], [7.058, 9.17, 8.279], [2.146, 10.261, 9.753], [6.631, 5.938, 6.398], [8.263, 1.601, 0.294], [9.834, 3.519, 11.124], [13.248, 8.713, 12.231], [9.308, 1.502, 4.493], [7.347, 8.211, 1.497], [2.572, 7.028, 11.775], [10.259, 10.886, 12.51], [6.946, 12.867, 5.824], [5.156, 11.482, 2.542], [13.473, 5.408, 5.92], [6.317, 2.652, 5.874], [11.764, 3.49, 2.71], [10.767, 8.0, 7.248], [9.657, 7.431, 10.973], [2.938, 3.533, 12.037], [2.906, 13.74, 11.313], [12.238, 10.793, 9.213], [3.986, 11.0, 6.399], [0.401, 2.213, 0.861], [9.139, 12.151, 2.402], [3.106, 4.042, 5.423], [9.548, 4.85, 7.807], [6.048, 4.709, 13.335], [3.192, 6.899, 7.972], [6.154, 1.813, 11.151], [12.06, 7.361, 1.769], [6.252, 5.875, 10.284], [13.498, 2.065, 11.479], [12.662, 10.749, 1.394], [0.656, 8.708, 6.987], [12.031, 2.067, 8.105], [6.763, 9.27, 12.086], [1.511, 3.413, 8.73], [1.541, 11.208, 3.188], [6.539, 12.51, 13.486], [9.426, 5.306, 0.217], [7.443, 9.428, 4.877], [14.013, 1.914, 5.414], [6.809, 3.833, 2.965], [4.441, 1.309, 0.741], [1.437, 7.896, 1.28], [2.625, 10.599, 13.694], [12.629, 13.832, 3.641], [12.176, 10.254, 4.796], [6.173, 12.286, 9.421], [3.159, 4.68, 1.877]]}}, "structure_relaxed_by_dft": {"cubic_cell_side_angstrom": 14.138, "positions_angstrom": {"Ge": [[8.956, 0.139, 6.506], [0.933, 4.085, 6.358], [4.208, 3.597, 0.005], [13.863, 12.036, 4.677], [5.188, 5.579, 7.944], [5.856, 11.349, 11.759], [12.067, 2.692, 0.15], [5.238, 0.508, 6.189], [5.922, 8.389, 6.269], [9.353, 8.847, 3.007], [12.471, 9.714, 7.237], [6.044, 8.323, 10.09], [5.974, 9.412, 3.009], [0.824, 3.456, 12.857], [6.29, 0.8, 13.362], [4.935, 0.004, 10.113], [10.398, 5.481, 10.021], [1.762, 10.806, 7.295], [13.403, 13.193, 10.016], [4.06, 3.431, 7.287], [10.726, 5.53, 2.2], [7.683, 3.84, 0.832], [14.086, 5.917, 1.191], [13.383, 3.498, 9.502], [3.465, 12.01, 4.308], [9.748, 9.18, 9.395], [3.41, 11.466, 11.708], [1.459, 8.665, 13.09], [12.01, 3.366, 5.676], [12.644, 10.938, 13.161], [0.4, 3.904, 2.757], [11.467, 12.812, 2.074], [3.589, 8.351, 9.88], [7.773, 0.023, 3.339], [3.965, 7.02, 1.192], [9.869, 2.727, 8.949], [9.973, 12.227, 9.307], [6.94, 6.082, 3.576], [9.9, 13.407, 12.75]], "Se": [[3.566, 0.24, 4.508], [12.743, 5.737, 9.714], [10.681, 12.821, 6.99], [11.81, 0.08, 0.158], [13.727, 5.458, 12.996], [8.242, 1.058, 8.598], [4.184, 7.944, 3.576], [11.159, 14.079, 10.674], [0.546, 12.788, 6.813], [3.764, 0.249, 8.083], [9.517, 6.353, 4.063], [0.039, 12.474, 12.229], [7.259, 9.253, 8.3], [2.147, 10.348, 9.869], [6.941, 6.155, 6.246], [8.348, 1.613, 0.157], [9.888, 3.452, 11.202], [13.355, 8.786, 12.381], [9.373, 1.482, 4.662], [7.43, 8.566, 1.36], [2.655, 7.107, 11.719], [10.366, 10.949, 12.608], [6.963, 12.99, 5.867], [5.15, 11.638, 2.656], [13.287, 5.529, 5.917], [6.049, 2.685, 6.036], [11.858, 3.451, 2.66], [10.784, 8.097, 7.37], [9.675, 7.385, 11.131], [3.033, 3.526, 12.063], [3.046, 13.782, 11.549], [12.229, 10.865, 9.37], [3.908, 10.765, 6.327], [0.453, 2.245, 0.766], [9.213, 12.267, 2.47], [2.993, 4.718, 5.434], [9.471, 4.819, 7.913], [6.13, 4.796, 13.447], [3.347, 7.224, 7.803], [6.172, 1.762, 11.177], [12.193, 7.298, 1.721], [6.222, 5.964, 10.094], [13.647, 2.085, 11.428], [12.681, 10.835, 1.428], [0.573, 8.771, 7.223], [12.051, 2.045, 8.116], [6.845, 9.245, 12.137], [1.433, 3.548, 8.668], [1.482, 11.351, 3.209], [6.619, 12.575, 13.66], [9.494, 5.264, 0.195], [7.629, 9.627, 4.756], [0.061, 2.102, 5.39], [7.009, 3.63, 3.036], [4.551, 1.36, 0.731], [1.489, 7.86, 1.249], [2.667, 10.587, 13.782], [12.677, 13.916, 3.815], [12.246, 10.309, 4.936], [6.352, 12.287, 9.656], [3.249, 4.664, 1.873]]}}, "run_times": ["melt and quench on a learned NEP in LAMMPS, and an anneal on PET-MAD-S 1.6, 6 runs (100 atoms): 710 to 750 s each on 4 vCPUs (Intel Xeon).", "r²SCAN+rVV10 relaxation in VASP, 6 runs (100 atoms): 349 to 3,459 s each on 16 vCPUs (AMD EPYC, Intel Xeon).", "r²SCAN response to a field in VASP, 4 runs (100 atoms): 1,932 to 2,663 s each on 16 vCPUs (AMD EPYC).", "r²SCAN+rVV10 force constants in VASP, 4 runs (100 atoms): 472 to 861 s each on 16 vCPUs (AMD EPYC, Intel Xeon).", "r²SCAN+rVV10 elastic constants in VASP, 6 runs (100 atoms): 705 to 1,176 s each on 16 vCPUs (AMD EPYC, Intel Xeon).", "HSE06 levels in VASP, 4 runs (100 atoms): 139 to 193 s each on 16 vCPUs (AMD EPYC, Intel Xeon).", "r²SCAN optical spectrum in VASP, 4 runs (100 atoms): 333 to 849 s each on 16 vCPUs (AMD EPYC, Intel Xeon)."]}